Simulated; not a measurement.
{"formula": "CuInSe2", "space_group": "I-42d", "property": "the band gap in LAK, TASK, mTASK or HLE17, semilocal stand-ins for a hybrid", "method": {"name": "a meta-GGA made for gaps, starting from the crystal as relaxed in r²SCAN", "program": "VASP 6.6.1", "settings": {"functional": "mTASK"}, "run_in": "mTASK", "in_general": "Each meta-GGA is self-consistent on the ground state's structure and magnetic order, without spin–orbit coupling. In our tests against measured gaps, mean errors for s–p semiconductors and wide-gap insulators were: TASK +0.1 and −0.5 eV, mTASK +0.4 and +0.5, LAK −0.2 and −2.4, HLE17 −0.3 and −1.7, and r²SCAN −0.6 and −2.5. All were low for oxides with empty d shells, and TASK averaged −0.7 in oxides and fluorides. VASP gives the levels, and our own scripts find the band edges. Any check in GPAW calls Libxc through a wrapper of our own for LAK and HLE17, and makes some of its PAW files afresh."}, "values": {"band_gap_in_mTASK_in_eV": 0.65, "excess_of_the_least_direct_gap_over_the_band_gap_in_mTASK_in_eV": 0}, "structure": {"cell": {"a": 5.803, "c": 11.672}, "sites": [["Cu", "4a", 0, 0, 0], ["In", "4b", 0, 0, 0.5], ["Se", "8d", 0.2203, 0.25, 0.125]], "relaxed_in": "r²SCAN", "starting_structure": "a measured one from the Crystallography Open Database"}, "notes_on_the_results": {"notes": ["Band gap in mTASK, by VASP, on the structure that r²SCAN gave: 0.65 eV, direct, at Γ.", "Band gap in r²SCAN itself, by our DFT code in the ground state: none, or under 0.05 eV, as the valence and conduction bands touch or nearly do. Both edges are at Γ. The bands cross or nearly do, for instance at Γ."]}, "run_times": {"this_calculation": ["VASP, mTASK ground state and band-edge search (8 atoms, 147 k-points): 3.0 min on 16 vCPUs (AMD EPYC)."]}}